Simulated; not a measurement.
{"formula": "Ba3Sr2Ca", "space_group": "Cmmm", "property": "electric field gradients and quadrupole couplings", "method": {"name": "r²SCAN", "program": "dft", "known_error": "In our tests on 74 crystals, none a known magnet or with a U, 83 quadrupole couplings lay typically 10% from the measured ones, but small ones can be far off, and in four salts with nearly degenerate d orbitals Fe's Mössbauer splittings were mostly 1.6 to 3 times too large."}, "notes": ["The gradients are those of the magnetic state, whose order, uneven filling of the orbitals or slight distortion can give a site a gradient or an asymmetry that the structure's symmetry forbids. An NQR line leaves out the hyperfine field of that order, which would split it."], "caution": "Some of these results are doubtful; see the notes after them.", "values": {"sites": null}, "structure": {"cell": {"a": 6.861, "b": 20.386, "c": 5.008}, "sites": [["Ba", "2a", 0, 0, 0], ["Ba", "4j", 0, 0.1676, 0.5], ["Sr", "4i", 0, 0.3396, 0], ["Ca", "2c", 0.5, 0, 0.5]], "relaxed_in": "r²SCAN", "starting_structure": "a calculated one from the Alexandria database"}, "ground_state": {"method": "r²SCAN", "program": "dft", "energy_above_hull_meV_per_atom": 25, "magnetic_order": "antiferromagnetic", "kind_of_order_is_decided_in_this_method": false}, "notes_on_the_results": {"notes": ["The gradients are for atoms at rest. Vzz is the tensor's principal value of largest size, in 10²¹ V/m², and η its asymmetry. C_Q is the size of eQVzz/h, for ¹³⁷Ba, which has spin 3/2 and Q = +236 mb (Stone, IAEA, INDC(NDS)-0833, 2021). A site's number counts its element's sites in the structure's order. None is given as a value, since a gradient at Ba didn't settle.", "At Ba1, Vzz = +5.42 and η = 0.63, so ¹³⁷Ba has C_Q = 30.9 MHz and its NQR line at 16.5 MHz.", "The gradient at Ba2 didn't settle, since its Vzz of about +2.03 changes by 1.61 on a coarser mesh of k-points.", "Vzz at other sites: Sr +1.32, Ca −0.80. Vzz at Sr is unsure, since it changes much with the k-points.", "At another element's site that isn't called unsure, a coarser mesh of k-points may change the gradient by up to a quarter, or by 0.04 × 10²¹ V/m² where it is small.", "The remaining notes are on the crystal's structure and ground state.", "The magnetic order is undecided, since the lowest states are too close to rank with confidence. Only some starts reach its moments, and DFT often gives such a metal moments that the real one lacks, so this one's may not be real.", "In the search of magnetic orders, one start lost its moments as it relaxed, and ended about 12 meV per atom below the ground state that is given, in another structure. So the crystal has a lower form.", "In its magnetic order, a distortion strains the crystal by up to 2.0% and shifts atoms by up to 0.04 Å, which is averaged out in the structure that is given."]}, "run_times": {"this_property": ["r²SCAN single point with electric field gradients, 2 runs (12 atoms, spin-polarised): 10 min (144 k-points) and 20 min (320 k-points) on 16 vCPUs (AMD EPYC)."]}}